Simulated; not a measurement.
{"formula": "C9H13AgBr2N4S", "space_group": "P-1", "property": "effective masses", "method": {"name": "r²SCAN+rVV10 without spin–orbit coupling or phonons, as the bare bands' conductivity masses, averaged over each edge's carriers at 300 K", "program": "The DFT code and BoltzTraP2 26.3.1"}, "notes": ["A carrier's mass is the harmonic mean over directions.", "The distance to the next band is the least at one k-point, among the states within 0.1 eV of the edge.", "A density-of-states mass gives the effective density of states at 300 K, and can lie under the conductivity mass where a band isn't parabolic.", "Values are capped at 50 mₑ. A heavier mass is only rough, and the interpolation's noise can make it far too light.", "Coordinates of k are in the reciprocal axes of the conventional cell.", "The remaining notes are on the crystal's structure and ground state.", "r²SCAN+rVV10 puts Cu's and Ag's filled d levels too high, so such a compound's gap is typically 0.6 to 1.1 eV too narrow, and can close."], "values": {"electron_mass_mₑ": 9.5, "electron_masses_by_direction_mₑ": {"at 12° from [01−1]": 4.9, "at 9° from the normal to the bc plane": 13, "at 13° from [011]": 27}, "electron_density_of_states_mass_mₑ": 8.7, "effective_density_of_conduction_states_at_300_K_per_cm3": 6.4e+20, "conduction_bottom_at": "zone-boundary point k = (0.5, 0.5, 0)", "distance_to_the_next_conduction_band_eV": 0.0, "hole_mass_mₑ": 16, "hole_masses_by_direction_mₑ": {"at 21° from [1−10]": 8.8, "at 18° from c": 16, "at 15° from [11−1]": "over 50"}, "hole_density_of_states_mass_mₑ": 8.0, "effective_density_of_valence_states_at_300_K_per_cm3": 5.7e+20, "valence_top_at": "zone-boundary point k = (0.5, 0.5, 0.5)", "distance_to_the_next_valence_band_eV": 0.02}, "structure": {"cell": {"a": 9.312, "b": 9.339, "c": 10.172, "alpha": 66.6, "beta": 68.75, "gamma": 64.39}, "sites": [["Ag", "2i", 0.0086, 0.4216, 0.1615], ["C", "2i", 0.089, 0.8525, 0.2869], ["C", "2i", 0.1622, 0.9224, 0.6427], ["C", "2i", 0.196, 0.0895, 0.7241], ["C", "2i", 0.3453, 0.9765, 0.6886], ["C", "2i", 0.3811, 0.207, 0.9037], ["C", "2i", 0.3868, 0.4781, 0.7231], ["C", "2i", 0.4319, 0.4839, 0.206], ["C", "2i", 0.4532, 0.6292, 0.1171], ["C", "2i", 0.4503, 0.7374, 0.584], ["N", "2i", 0.0848, 0.0525, 0.6952], ["N", "2i", 0.3213, 0.8739, 0.6377], ["N", "2i", 0.4368, 0.3482, 0.838], ["N", "2i", 0.4692, 0.5812, 0.696], ["H", "2i", 0.1104, 0.7526, 0.3879], ["H", "2i", 0.1061, 0.8636, 0.6128], ["H", "2i", 0.1262, 0.8008, 0.1962], ["H", "2i", 0.1554, 0.9348, 0.2635], ["H", "2i", 0.1578, 0.1926, 0.7663], ["H", "2i", 0.2495, 0.2496, 0.9143], ["H", "2i", 0.3559, 0.4214, 0.2095], ["H", "2i", 0.4001, 0.7175, 0.0259], ["H", "2i", 0.4048, 0.1458, 0.0133], ["H", "2i", 0.4199, 0.7304, 0.4934], ["H", "2i", 0.4662, 0.9571, 0.6946], ["H", "2i", 0.4354, 0.2372, 0.4537], ["H", "2i", 0.4451, 0.1216, 0.8359], ["S", "2i", 0.2511, 0.5072, 0.6327], ["Br", "2i", 0.1038, 0.6842, 0.9916], ["Br", "2i", 0.2286, 0.1677, 0.3058]], "relaxed_in": "r²SCAN+rVV10", "starting_structure": "a measured one from the Crystallography Open Database"}, "ground_state": {"method": "r²SCAN+rVV10", "program": "dft", "energy_above_hull_meV_per_atom": 214, "magnetic_order": "none"}, "notes_on_the_results": {"notes": ["Holes, whose edge lies at the zone-boundary point k = (0.5, 0.5, 0.5): 8.81 mₑ at 21° from [1−10], 16.2 at 18° from c and 73 at 15° from [11−1], with a harmonic mean of 15.9. Their density-of-states mass, with all bands and valleys, is 8.05 mₑ. At the edge's own wavevector, the next band lies 0.10 eV lower. Among the states within 0.1 eV of the edge, that vertical distance falls to about 0.02 eV."], "on_the_method": {"known_error": "We have no test on crystals of molecules or on bands as narrow as its electrons' and holes', whose masses depend strongly on the functional, and whose real carriers often hop as small polarons."}}, "run_times": {"this_property": ["r²SCAN+rVV10 single point with band energies, 6 runs (60 atoms, 18 k-points): from 18 s (bands at 1 k-point) to 2.2 min (bands at 127 k-points) on 16 vCPUs (Intel Xeon), summing to 7.3 min.", "BoltzTraP2, band interpolation and Boltzmann transport (60 atoms, 8 bands, 421 irreducible k-points): 3 s on 4 vCPUs (Intel Xeon).", "Together these used 2.0 vCPU-hours."]}}